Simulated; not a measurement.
{"material": "amorphous In₈Se₆₁S₃₁", "nominal_atomic_percent": {"In": 8.0, "S": 31.0, "Se": 61.0}, "how_its_cells_were_made": "A learned potential (a NEP) cooled 6 melts of about 100 atoms (starting temperature 1200 K) at 0.7 K/ps, under 0.3 GPa, and another, PET-MAD, annealed them. VASP, in r²SCAN+rVV10 without spin, then relaxed each glass's atoms and volume at 0 K. The melts were cooled under a load, which was chosen to bring six trial glasses near their measured densities. So fast a quench leaves more disorder than a real glass has, and the composition may really crystallise or unmix.", "cell": "Number 6 of 6. One cell's values scatter about the glass's.", "atoms_in_the_cell": {"In": 8, "S": 31, "Se": 61}, "structure": {"method": "A learned potential's quench, last relaxed in r²SCAN+rVV10 by our DFT code.", "cubic_cell_side_angstrom": 14.31, "positions_angstrom": {"In": [[2.09, 5.87, 13.11], [12.06, 9.54, 0.82], [12.48, 5.59, 0.1], [0.6, 8.17, 1.8], [8.76, 11.36, 13.63], [9.31, 7.55, 13.67], [0.89, 2.84, 0.82], [3.51, 5.57, 2.24]], "S": [[14.02, 10.5, 1.91], [11.5, 13.86, 4.8], [5.74, 0.51, 12.65], [6.0, 2.01, 8.6], [12.27, 0.4, 12.54], [4.15, 4.39, 13.79], [4.6, 8.75, 12.37], [6.77, 8.82, 9.68], [1.99, 5.64, 5.81], [13.92, 0.56, 9.51], [2.11, 12.19, 14.2], [11.83, 10.06, 8.82], [10.62, 3.31, 9.45], [2.71, 7.38, 0.71], [11.15, 9.95, 5.58], [13.89, 2.45, 8.68], [3.53, 2.52, 0.08], [0.28, 4.22, 13.21], [7.33, 6.53, 12.58], [9.04, 11.61, 9.92], [10.91, 5.84, 12.22], [11.94, 7.03, 10.86], [11.38, 11.22, 7.17], [1.7, 13.87, 6.56], [10.49, 3.49, 5.99], [5.29, 2.32, 4.86], [1.44, 2.67, 7.83], [4.87, 6.02, 10.54], [8.01, 13.35, 0.7], [7.16, 2.86, 5.38], [13.52, 7.8, 13.9]], "Se": [[8.55, 3.77, 13.87], [0.94, 6.83, 7.28], [8.88, 9.97, 2.72], [4.16, 10.52, 7.12], [5.07, 10.72, 13.25], [5.73, 0.63, 3.46], [0.02, 0.58, 11.69], [0.42, 0.34, 1.08], [1.94, 8.91, 4.07], [0.64, 12.68, 5.1], [8.61, 7.61, 9.64], [11.42, 7.6, 2.87], [12.14, 1.3, 3.67], [10.38, 13.32, 9.86], [5.17, 3.88, 7.84], [10.48, 11.47, 1.98], [13.76, 5.95, 10.3], [3.62, 10.89, 0.82], [7.47, 12.0, 11.43], [7.92, 2.71, 11.82], [8.39, 6.11, 6.31], [8.64, 4.09, 10.11], [3.56, 4.74, 9.37], [9.25, 13.95, 4.5], [7.72, 11.14, 6.28], [3.3, 7.14, 4.67], [2.09, 10.84, 11.04], [6.29, 7.03, 5.81], [8.25, 13.45, 6.52], [6.65, 2.18, 1.95], [13.1, 7.11, 6.39], [12.49, 3.07, 5.2], [1.48, 1.71, 5.84], [13.98, 9.67, 8.56], [3.83, 13.49, 9.39], [0.74, 11.62, 9.33], [7.61, 9.36, 0.82], [9.49, 7.81, 7.48], [5.05, 11.51, 9.03], [1.51, 4.1, 2.95], [1.41, 7.1, 10.94], [5.56, 7.22, 13.68], [6.4, 7.64, 3.53], [2.32, 12.43, 3.44], [6.11, 5.61, 2.39], [0.84, 10.81, 13.07], [4.65, 0.5, 7.65], [12.12, 2.98, 0.18], [11.61, 12.74, 11.86], [10.64, 9.66, 12.86], [3.65, 1.04, 12.69], [9.95, 2.33, 0.79], [10.06, 6.16, 1.48], [5.91, 13.45, 0.19], [10.19, 2.08, 7.68], [5.6, 11.24, 5.33], [2.38, 0.22, 2.47], [5.09, 7.63, 8.96], [13.15, 9.12, 5.04], [8.31, 3.05, 3.38], [13.42, 6.16, 2.81]]}}, "density": {"method": "The volume that VASP's r²SCAN+rVV10 gave after the learned potential's quench.", "known_error": "It was about 4% under the measured density in 32 chalcogenide glasses and films.", "g_per_cm3": 3.81}, "thermal_conductivity": {"method": "Calculated by the harmonic theory of Allen and Feldman, in r²SCAN+rVV10 without spin, by our plane-wave PAW DFT code. That relaxed the cell's atoms again at its volume, to 0.003 eV/Å, and found its force constants by perturbation theory, at 300 eV and Γ. They were interpolated to 4×4×4 wavevectors. The long-ranged forces of the Born charges are left out in this cell, where the filled and empty levels at that k-point, which may be a defect's, lie within 0.5 eV, and the levels there are smeared by 0.05 eV. A mode's diffusivity sums its couplings to the others by the heat flux, and we gave that sum's delta function a Gaussian's standard deviation of 0.41 meV, which is four spacings of the lower half of the modes. The modes have Bose–Einstein statistics, and the structure is frozen at every temperature. Anharmonicity, the long free paths of sound waves, any electrons' heat and a film's interfaces are left out.", "known_error": "It usually reads low, and it failed its check on changes. For about 35 chalcogenide glasses and films at room temperature, it gave a median of about 0.75 of the measured value, and 0.6 to 1.15 for eight in ten. Most bulk selenides read about 0.7, as did Ge₂Sb₂Te₅, the best-measured film, while one laboratory's films and two Te-rich glasses mostly read high. It followed the changes among bulk Ge–Ga–Se glasses, but among like tellurides it did worse than assuming none. Other temperatures are unchecked, and many such glasses soften or crystallise below 600 K.", "at_300_k_w_per_m_k": 0.126, "along_x_y_and_z_at_300_k_w_per_m_k": [0.132, 0.12, 0.126], "by_temperature_w_per_m_k": {"100 K": 0.118, "150 K": 0.123, "200 K": 0.124, "250 K": 0.125, "300 K": 0.126, "400 K": 0.127, "500 K": 0.127, "600 K": 0.127}}, "run_times": ["r²SCAN+rVV10 relaxation, perturbation theory and Allen–Feldman sums in our DFT code (100 atoms): 869 s on 16 vCPUs (AMD EPYC)."]}